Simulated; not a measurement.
{"formula": "Ba3GaAs3", "space_group": "Pnma", "property": "band gap under pressure", "method": {"name": "r²SCAN+rVV10, from cells of slightly less and more volume with the shape and atoms relaxed, at 0 K", "program": "dft", "known_error": "In our tests of r²SCAN on nine mostly stiff crystals without moments, the gap's dE/d ln V was on average 1.0 eV from the measured one and its dE/dP 7 meV per GPa, though a soft crystal's error per GPa can be many times that."}, "caution": "Some of these results are doubtful; see the notes after them.", "values": {"gap_slope_with_pressure_meV_per_GPa": -23.6, "gap_slope_with_log_volume_eV": 0.97, "least_direct_gap_slope_with_log_volume_eV": 0.66, "hydrostatic_bulk_modulus_GPa": 41.2}, "structure": {"cell": {"a": 13.37, "b": 19.954, "c": 6.804}, "sites": [["Ba", "4c", 0.0207, 0.25, 0.1626], ["Ba", "4c", 0.2314, 0.25, 0.6863], ["Ba", "8d", 0.0106, 0.0754, 0.7747], ["Ba", "8d", 0.2342, 0.0749, 0.3126], ["Ga", "8d", 0.1275, 0.6649, 0.5174], ["As", "4c", 0.2714, 0.25, 0.2074], ["As", "4c", 0.4769, 0.25, 0.8259], ["As", "8d", 0.0171, 0.5912, 0.7257], ["As", "8d", 0.2401, 0.5922, 0.3091]], "relaxed_in": "r²SCAN+rVV10", "starting_structure": "a measured one from the Crystallography Open Database"}, "ground_state": {"method": "r²SCAN+rVV10", "program": "dft", "energy_above_hull_meV_per_atom": 0, "band_gap_eV": 0.98, "magnetic_order": "none"}, "notes_on_the_results": {"notes": ["With 2% less and more volume (steps of 0.02 in ln V), and the shape and atoms relaxed, the pressure changes by +0.86 and −0.79 GPa, which is a bulk modulus of 41.2 GPa. Each 1% of volume changes a by 0.33%, b by 0.35% and c by 0.33%.", "The r²SCAN+rVV10 gap changes by −20 meV when squeezed and by +19 meV when stretched, so dE/d ln V is 0.97 eV and dE/dP is −23.6 meV per GPa.", "The least direct gap changes by −16 meV when squeezed and by +10 meV when stretched, so its dE/d ln V is 0.66 eV and its dE/dP is −16.1 meV per GPa. The two sides differ, so that slope is rough.", "A slope of under 1 eV in the volume is within the method's error, so even its sign is unsure.", "The remaining notes are on the crystal's structure and ground state.", "At its size, the gap in r²SCAN+rVV10 is typically 20 to 40% too narrow, by our tests, and can be under half the real one."]}, "run_times": {"this_property": ["r²SCAN+rVV10 relaxation in a fixed cell, 6 runs (56 atoms, 30 k-points): from 80 s (3 steps) to 2.7 min (4 steps) on 16 vCPUs, summing to 12 min.", "r²SCAN+rVV10 single point with band energies, 3 runs (56 atoms, 16 k-points, bands at 21 k-points): 69 s to 1.8 min each on 16 vCPUs (Intel Xeon), summing to 4.5 min.", "Together these used 4.4 vCPU-hours."]}}